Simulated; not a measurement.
{"property": "core-level binding energies and their shifts (XPS)", "surface": "bare Si₀.₅Ge₀.₅(100), with buckled dimers (p(2×2))", "species": "H2O2 (hydrogen peroxide), adsorbed whole. 1 of its O is bonded to 1 Si of the surface.", "structure_from": "r²SCAN+rVV10 in our DFT code relaxed it, after a search with a learned potential. It's the lowest structure found in which the adsorbate stays whole, but the search also met a lower product of a reaction. In that functional it lies at -0.99 eV from the clean slab and the free adsorbate.", "series": ["Core levels after adsorption of oxidants on bare Si₀.₅Ge₀.₅(100), with buckled dimers (p(2×2)), changing the oxidant", "Core levels after adsorption of H2O2 on Si₀.₅Ge₀.₅(100), changing how the surface is ended"], "slab": "The slab was cut from the bulk crystal, with 7 atomic layers and an H-capped back. The lowest 2 layers and their H are held. Here its cell has 28 Si, 28 Ge, 18 H and 2 O in all, on 1.22 nm², which makes 0.82 of the added species per nm². The alloy is one random arrangement, with each layer half Ge and every dimer Si–Ge, whereas Ge gathers at a real face.", "definition": "A binding energy is the energy that takes one electron out of that atom's core shell, with the other electrons relaxed and the nuclei held, as in the main line of an X-ray photoelectron spectrum (XPS). It counts from the clean face's vacuum level, with the substrate's own lines held where they are on the clean face, as spectra are aligned in practice. A measured spectrum counts from the sample's Fermi level, and so lies several eV lower, so it's the distances between the lines here, the substrate's included, that compare with one. A shift is this line less the other, so that a positive one is a higher binding energy. Its initial-state part is the change in the depth of the shell's Kohn–Sham level without a hole, and its final-state part is the rest, which is negative where the hole is better screened. Satellites, multiplets and vibrations are left out.", "method": "Plane-wave PAW DFT in VASP 6.6.1, in r²SCAN, HSE06 and PBEsol, all on that one structure, with a cutoff of 450 eV, real-space projectors, Gaussian smearing of 0.05 eV, a shifted 2×2 mesh, and the Coulomb kernel cut off across the vacuum. The PAW files are Si_GW, Ge_d, H and O. Each energy is the difference of two self-consistent total energies, with and without the hole (ΔSCF). The hole is spherical and has no spin, and the rest of the core is frozen. The runs have no spin. The electron leaves the slab. Our own classical correction turns the thin slab, with a hole in every cell, into a thick solid with one hole. It treats the hole as a charge in a layered dielectric (after Komsa and Pasquarello, Phys. Rev. Lett. 110, 095505, 2013), whose permittivity is the slab's own answer to a field in r²SCAN. With a hole the bands' fillings are held, with few or no empty bands, so VASP's warnings of too few bands and of their order are expected. The energy is minimised until a step gains under 3 meV, or for at most 16 steps (twice, if those still gain over 30), in PBEsol from the ground state's orbitals, and then in each other functional from the last one's. That aims at the state which grows out of the ground state, though where the hole pulls an empty level down, electrons can drift into it. Ge's 3d shell is in the valence, so a hole in its 3p shell stands in for one in 3d. HSE06 took one point of that mesh, plus r²SCAN's change from there to the whole mesh. Charges are Bader's, from critic2, and count the hole's own. They're only a rough guide to a shift, since a hole makes its atom's basin swell, and the border between two atoms of one element moves easily. So a species' gain of Bader electrons overstates what the hole draws from the slab, most of all where its atom is bonded to the surface. A bond here is a distance within about 0.4 Å of the sum of two covalent radii.", "scale": "The calculation gives only differences, so each functional is made to match one measured line of each element, which no shift depends on: O 1s at 539.9 eV in H2O gas (as given by Ozaki et al., 2016); Si 2p3/2 at 107.1 eV in SiH4 gas (our estimate from the 107.3 eV that Ozaki et al., 2016 give for Si 2p, which we take for the doublet's centre); Ge 3d5/2 at 36.85 eV in GeH4 gas (our estimate from the unresolved doublet's 36.9 eV in Perry and Jolly, 1973, on a later calibration).", "known_errors": "Our lab check was on bare and ended faces of Si, Ge, diamond and SiC, small organic molecules on Si and Ge, and bare III–V faces. r²SCAN missed 31 measured shifts between two lines of one element in one sample by 0.12 eV on average, or 25% of their mean size (HSE06 by 0.12 eV and PBEsol by 0.14 eV), and by 0.6 at most, and had the right sign in 24 of the 25 of 0.2 eV or more. It missed 6 distances between lines of unlike elements by 0.17 eV on average, or 0.06% (HSE06 by 0.16 eV and PBEsol by 0.24 eV), and by 0.3 at most. In a change of those from one species or surface to another it missed by 0.23 eV, or 25% of the changes' mean size. That met our own marks. On the molecules by which we chose the PAW files, r²SCAN's shifts differed on average from those of all-electron PySCF, whose whole core relaxes, by 0.03 eV for O (2%; 8 molecules; 0.05 eV in the final-state part alone), 0.18 eV for Si (7%; 6 molecules; 0.11 eV in the final-state part alone) and 0.04 eV for Ge (1%; 5 molecules; 0.10 eV in the final-state part alone). In tests on a few insulators and semiconductors, a line moved by 0.03 eV on average and 0.16 at most with the holes twice as far apart, at the same coverage (21 holes, in PBEsol); by 0.03 eV on average and 0.10 at most with a thicker slab (9 holes, in PBEsol); by 0.01 eV on average and 0.08 at most with a finer k-mesh (15 holes, in PBEsol); by 0.03 eV on average and 0.13 at most with a cutoff of 600 eV and exact projectors (9 holes, in r²SCAN). Between our thin slabs of one compound, the distance of the substrate's own lines from each other varies by up to about 0.4 eV (0.7 in SrTiO₃). No shift of a surface species from a free molecule was checked against measurements, and such a one also has the error of the face's vacuum level. The lines are for this coverage, and include the field of the species in the other cells. In three PBEsol tests outside metals, a quarter of the coverage moved a line by 0.14 to 0.37 eV, or 14 to 27% of the species' change to the vacuum level. A line also depends on its structure: bonds 0.02 Å shorter moved one molecule's Hf 4f by 0.22 eV.", "substrate": {"about": "Its own lines are of a hole on one atom near the clean slab's middle, which is only 4 Å under its outermost atoms, moved by their initial-state shifts to the mean of that element's atoms there.", "binding_energy_eV": {"Si 2p3/2": {"r²SCAN": 104.21, "HSE06": 104.23, "PBEsol": 104.29}, "Ge 3d5/2": {"r²SCAN": 33.92, "HSE06": 33.94, "PBEsol": 33.93}}, "standard_deviation_of_those_atoms'_levels_in_r²SCAN_eV": {"Si": 0.13, "Ge": 0.08}, "electronic_permittivity_in_the_slab's_middle_in_r²SCAN": 14.3, "change_of_the_vacuum_level_from_the_clean_face's_in_r²SCAN_eV": -0.13}, "lines": [{"line": "O 1s", "atom": "O1", "which_is": "O in H2O2, bonded to H and O, and to Si of the surface", "atoms_like_it_with_itself": 1, "bond_lengths_ang": {"H": [0.99], "O": [1.47], "surface Si": [1.92]}, "height_over_the_clean_face's_outermost_heavy_atom_ang": 1.0, "doubt": "Its energy was slow to settle, probably as electrons drifted into a level that the hole pulls down. So every functional's value may include some or all of that transfer, and a measured line may be split, or lie higher. ", "binding_energy_eV": {"r²SCAN": 539.31, "HSE06": 539.64, "PBEsol": 539.08}, "shifts": [{"from": "free H2O2's O bonded to H and O", "eV": {"r²SCAN": -1.56, "HSE06": -1.25, "PBEsol": -1.89}, "initial-state_part_in_r²SCAN_eV": 2.89, "final-state_part_in_r²SCAN_eV": -4.45}], "in_r²SCAN": {"bader_charge_without_and_with_the_hole_e": [-0.83, -0.64], "species'_gain_of_bader_electrons_with_the_hole": 0.64, "correction_for_the_hole's_images_already_included_eV": 2.19}}, {"line": "O 1s", "atom": "O2", "which_is": "O in H2O2, bonded to H and O", "atoms_like_it_with_itself": 1, "bond_lengths_ang": {"H": [0.99], "O": [1.47]}, "height_over_the_clean_face's_outermost_heavy_atom_ang": 2.2, "doubt": "Its energy was slow to settle, probably as electrons drifted into a level that the hole pulls down. So every functional's value may include some or all of that transfer, and a measured line may be split, or lie higher. ", "binding_energy_eV": {"r²SCAN": 537.3, "HSE06": 537.73, "PBEsol": 537.04}, "shifts": [{"from": "free H2O2's O bonded to H and O", "eV": {"r²SCAN": -3.58, "HSE06": -3.16, "PBEsol": -3.93}, "initial-state_part_in_r²SCAN_eV": 1.47, "final-state_part_in_r²SCAN_eV": -5.05}], "in_r²SCAN": {"bader_charge_without_and_with_the_hole_e": [-0.54, -0.5], "species'_gain_of_bader_electrons_with_the_hole": 0.83, "correction_for_the_hole's_images_already_included_eV": 2.25}}, {"line": "Si 2p3/2", "atom": "Si3", "which_is": "surface Si bonded to 2 Si and Ge, and to O of the species", "atoms_like_it_with_itself": 1, "bond_lengths_ang": {"Si": [2.36, 2.36], "Ge": [2.49], "species O": [1.92]}, "height_over_the_clean_face's_outermost_heavy_atom_ang": -0.7, "binding_energy_eV": {"r²SCAN": 105.02, "HSE06": 105.1, "PBEsol": 105.02}, "shifts": [{"from": "the substrate's own line", "eV": {"r²SCAN": 0.81, "HSE06": 0.87, "PBEsol": 0.73}, "initial-state_part_in_r²SCAN_eV": 0.66, "final-state_part_in_r²SCAN_eV": 0.15}], "in_r²SCAN": {"bader_charge_without_and_with_the_hole_e": [0.24, -0.46], "correction_for_the_hole's_images_already_included_eV": 2.2}}], "agreement_of_the_functionals": {"shifts_whose_sign_they_agree_on": 3, "shifts_whose_sign_they_disagree_on": 0, "their_mean_span": "0.52 eV, or 26% of the shifts' mean size"}, "clean_face's_top_atoms'_binding_energies_in_r²SCAN_eV": ["Si bonded to 3 Ge, 0.9 Å deep: 104.36", "Si bonded to Si and 2 Ge, 0.9 Å deep: 104.31", "Si bonded to 2 Si and Ge, 0.9 Å deep: 104.28", "Si bonded to Si and 3 Ge, 1.6 Å deep: 104.17"], "structure": {"about": "In Å, with z along the outward normal. The atoms with lines are numbered, and the rest of the species and the slab's nearest atoms follow.", "cell_ang": [[11.067, 0.0, 0.0], [0.0, 11.067, 0.0], [0.0, 0.0, 22.0]], "atoms": ["O1 0.00 0.00 0.00", "O2 0.14 -0.84 1.19", "Si3 0.21 -0.86 -1.70", "H 0.81 -1.50 0.87", "H 0.72 0.68 0.10", "Si -1.78 -1.82 -2.51", "Si 1.11 1.05 -2.74", "Ge 2.00 -2.47 -1.06", "Ge 2.71 1.91 -1.03", "Ge -0.46 -3.02 -4.11", "Si 2.36 -0.31 -4.19", "Ge 1.02 -4.25 -2.50"]}, "run_times": ["the ground state of a slab in VASP, in PBEsol and then r²SCAN, with its answer to a field (76 atoms): 648 s on 16 vCPUs (Intel Xeon).", "the ground state of a slab in VASP, in PBEsol and then r²SCAN and then HSE06 (76 atoms): 910 s on 16 vCPUs (Intel Xeon).", "a core hole of a slab in VASP, in PBEsol and then r²SCAN, 3 runs (76 atoms): 378 to 533 s each on 16 vCPUs (AMD EPYC, Intel Xeon).", "a core hole of a slab in VASP, in PBEsol and then r²SCAN and then HSE06, 3 runs (76 atoms): 730 to 1,091 s each on 16 vCPUs (AMD EPYC)."]}